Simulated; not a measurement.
{"formula": "Zr5Ge3", "space_group": "P6_3/mcm", "property": "a structure, formation energy and energy above competing phases from up to four learned potentials", "method": {"name": "a look by learned potentials, starting from the crystal as relaxed in r²SCAN", "program": "UPET 0.3.1; MACE 0.3.16; ASE 3.30", "run_in": "the learned potential PET-MAD", "as_run": ["Learned potentials relaxed the crystal again, with its symmetry kept, so the structure and all values here come from their relaxations and not from DFT's. They give no moments and no gap. This is PET-MAD's structure."], "in_general": "Up to four learned potentials, and not DFT, relax the crystal, its elements and its likeliest competing phases: PET-MAD 1.6 and PET-OMATPES, which learned r²SCAN, and PET-OMat and MACE-MPA-0, which learned PBE. The first that suits it gives the values. None has dispersion or tells magnetic orders apart. For nine in ten dense, nonmagnetic crystals, volume was within 1% of r²SCAN's, and energy above competing phases within 25 meV per atom. ASE relaxes each structure, and our own scripts compare their energies. A gas is taken as a solid, with a fixed correction to r²SCAN's gas in the potentials that learned that functional."}, "notes": ["potential | learned from | space group | volume (Å³ per atom) | formation energy (eV per atom) | height above the lowest mixture (meV per atom)", "Fixed settings of the potentials' relaxations of a crystal and its competing phases, unless a run says otherwise: BFGS moves the atoms and the cell together, in steps of up to 0.15 Å, until the forces are under 0.003 eV/Å or ten energies in a row lie within 0.04 meV per atom. It stops after 300 steps, or fewer in a cell of over 20 atoms, and has then settled only if its energy moved by under 2 meV per atom in the last fifth of those steps."], "structure": {"cell": {"a": 8.081, "c": 5.617}, "sites": [["Zr", "4d", "1/3", "2/3", 0], ["Zr", "6g", 0.2544, 0, 0.25], ["Ge", "6g", 0.6125, 0, 0.25]], "relaxed_in": "r²SCAN", "starting_structure": "a calculated one from the Materials Project"}, "values": {"volume_in_a_learned_potential_at_its_own_relaxed_structure_in_Å³_per_atom": 19.92, "formation_energy_in_a_learned_potential_at_its_own_relaxed_structures_in_eV_per_atom": -0.876, "energy_above_competing_phases_in_a_learned_potential_at_its_own_relaxed_structures_in_meV_per_atom": -15}, "notes_on_the_results": {"notes": ["Learned potentials relaxed the crystal again, with its symmetry kept, so the structure and all values here come from their relaxations and not from DFT's. They give no moments and no gap. This is PET-MAD's structure.", "Relaxed Zr₅Ge₃: space group P6_3/mcm, 16 atoms in the primitive cell, 19.92 Å³ per atom, 7.02 g/cm³", "{\"group\": \"P6_3/mcm\", \"cell\": {\"a\": 8.098, \"c\": 5.612}, \"sites\": [[\"Zr\", \"4d\", \"1/3\", \"2/3\", 0], [\"Zr\", \"6g\", 0.2543, 0, 0.25], [\"Ge\", \"6g\", 0.6125, 0, 0.25]]}", "Neighbours: Zr1 has 8 Zr (2 at 2.81 and 6 at 3.38 Å) and 6 Ge at 2.87 Å. Zr2 has 5 Ge (2 at 2.76, 1 at 2.90 and 2 at 3.01 Å) and 10 Zr (4 at 3.38, 4 at 3.48 and 2 at 3.57 Å). Ge has 9 Zr at 2.76 to 3.01 Å. The shortest Ge–Ge distance is 3.35 Å.", "PET-MAD | r²SCAN | P6_3/mcm | 19.92 | −0.876 | −15", "PET-OMATPES | r²SCAN | P6_3/mcm | 19.81 | −0.874 | −8", "PET-OMat | PBE | P6_3/mcm | 19.97 | −0.809 | −14", "MACE-MPA-0 | PBE | P6_3/mcm | 19.79 | −0.804 | −10", "Each potential's energies are on its own scale. It relaxed the elements too, and the listed phases that were likeliest to compete: 5 compounds of other formulas. In PET-MAD the energy above these competing phases is −15 meV per atom, which is the height above the mixture.", "In each potential, the lowest mixture is 62% Zr₃Ge₂ (structure by analogy, space group P4/mbm) and 38% Zr₂Ge (structure by analogy, space group I4/mcm), by atoms.", "Relaxing the crystal took 8 steps in PET-MAD, 8 steps in PET-OMATPES (from PET-MAD's result), 11 steps in PET-OMat and 9 steps in MACE-MPA-0."]}, "run_times": {"this_calculation": ["The learned potentials MACE-MPA-0, PET-MAD, PET-OMat and PET-OMATPES, relaxation in each, 10 runs: from 19 s (16 atoms) to 37 s (33 atoms) on 4 vCPUs (AMD EPYC), summing to 4.8 min."]}}